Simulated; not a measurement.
{"formula": "BaSr2In9", "space_group": "R-3m", "property": "optical response and colour of a metal", "method": {"name": "r²SCAN", "program": "dft", "known_error": "In our tests on 21 metals, its reflectance near 633 nm missed the measured one by 4 percentage points in the median, but by 19 to 28 in copper, TiN and AuAl₂, and in an earlier test by 38 in VN."}, "notes": ["The spectrum is that of independent particles, without local fields or spin–orbit coupling. The free electrons' damping isn't calculated, but taken as 0.1 eV. The transitions between bands are smeared by 0.1 eV, and their lifetimes, which would smooth peaks and dips, are left out.", "A reflectance is a flat surface's at normal incidence, and the colour is that of its mirror reflection in daylight. They and ε are means over polarisations. The film is free-standing and has that mean ε, and the sunlight is AM1.5G. The sphere is far smaller than the wavelength, and a value for a range is a mean over photon energy.", "The lowest plasmon is taken as the first energy at which ε₁ rises through zero with an ε₂ under 2, or under 5 if that zero is sharp. The strongest peak of energy loss can lie far higher. Over 8 eV ε₁ often grazes zero, so the plasmon can be many eV wide, and another zero could have counted. Its energy hasn't been tested against measurement."], "structure": {"cell": {"a": 6.397, "c": 29.801}, "sites": [["Ba", "3a", 0, 0, 0], ["Sr", "6c", 0, 0, 0.1409], ["In", "3b", 0, 0, 0.5], ["In", "6c", 0, 0, 0.3377], ["In", "18h", 0.1611, 0.8389, 0.2488]], "relaxed_in": "r²SCAN", "starting_structure": "a calculated one from the Alexandria database"}, "values": {"unscreened_plasma_energy_of_free_electrons_eV": 4.48, "polarisation_of_plasmon_and_onset": "none, as they are those of the mean ε", "lowest_plasmon_eV": 10.75, "interband_onset_eV": null, "reflectance_percent": {"450 nm": 67, "550 nm": 71, "633 nm": 72, "650 nm": 72}, "permittivity_at_633_nm": {"ε1": -16, "ε2": 20}, "interband_ε2": {"0.5 eV": 132, "0.75 eV": 79, "1 eV": 53, "1.25 eV": 39, "1.5 eV": 28, "2 eV": 19, "3 eV": 9.9, "5 eV": 2.8}, "plasmonic_quality_−ε1/ε2_at_633_nm": 0.8, "colour_CIELAB": {"L*": 87, "a*": 0, "b*": 3, "C*": 3}, "sunlight_absorbed_by_an_opaque_piece_percent": 26, "daylight_through_a_10_nm_film_percent": 22, "width_of_hyperbolic_range_eV": 0.0, "absorption_of_a_small_sphere_in_water_um2_per_um3": {"400 to 700 nm": 14, "700 to 1350 nm": 3.2}, "mean_interband_ε2_from_800_to_2500_nm": 61}, "ground_state": {"method": "r²SCAN", "program": "dft", "energy_above_hull_meV_per_atom": 102, "magnetic_order": "none"}, "notes_on_the_results": {"notes": ["With the transitions between bands, the lowest plasmon lies at 10.75 eV, where the mean ε₁ rises through zero and ε₂, with the free electrons' part, is 0.18.", "The mean ε₂ of the transitions between bands is already over 1 at 0.3 eV, the lowest energy that is looked at, so no onset is given. A clear window, in which it stays under 1 just above the plasmon, is looked for only where the plasmon lies under 5 eV.", "At 633 nm, depending on the polarisation, it reflects 69% across c and 76% along c, a contrast of 7 points.", "The absorption of a small sphere of it in water has no strong, clear peak between 0.5 and 5 eV, but rises to 163 μm² per μm³ by 5 eV. The sphere's plasmon needs ε₁ near −3.5 and a small ε₂."]}, "run_times": {"this_property": ["r²SCAN single point with independent-particle optics (12 atoms, 196 k-points, 188 bands, k·p interpolation between the k-points): 79 s on 4 vCPUs (AMD EPYC)."]}}